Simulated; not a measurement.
{"formula": "MnCuAs", "space_group": "Pnma", "property": "Bader charges", "method": {"name": "r²SCAN, with Bader's analysis of the density", "program": "our DFT code", "known_error": "In our tests on over 100 crystals, our DFT code's and VASP's mean charges of an element differed by 0.01 e in the median, and by about 0.3 e at most, in perchlorates, where our DFT code's match a calculation with all the electrons."}, "notes": ["A Bader charge is not an oxidation state: in a salt it's usually smaller, and in an alloy it also counts how the atoms share the space.", "Our own script averages the atoms' charges, and gives any maximum of the density on a bond between two like atoms of a non-metal or metalloid to those atoms.", "The remaining notes are on the crystal's structure and ground state.", "r²SCAN can choose the wrong magnetic order, or give one to a crystal that really has none."], "caution": "The crystal's structure or ground state is in some doubt; see the notes after the results.", "structure": {"cell": {"a": 6.554, "b": 3.845, "c": 7.22}, "sites": [["Mn", "4c", 0.0388, 0.25, 0.1768], ["Cu", "4c", 0.1182, 0.25, 0.5567], ["As", "4c", 0.2425, 0.25, 0.875]], "relaxed_in": "r²SCAN", "starting_structure": "a calculated one from the Materials Project"}, "values": {"mean_charges_e": {"Mn": 0.94, "Cu": 0.11, "As": -1.05}, "mean_basin_volumes_Å3": {"Mn": 12.3, "Cu": 12.4, "As": 20.8}}, "ground_state": {"method": "r²SCAN", "program": "our DFT code", "energy_above_hull_meV_per_atom": 49, "magnetic_order": "antiferromagnetic"}, "notes_on_the_results": {"notes": ["The remaining notes are on the crystal's structure and ground state.", "Calculated moments can open a gap as narrow as this crystal's in one that is really a metal, as r²SCAN's do in TaSe₂, though a real gap may also be wider."]}, "run_times": {"this_property": ["Our DFT code, r²SCAN single point with Bader charges (12 atoms, 224 k-points, spin-polarised): 3.0 min on 4 vCPUs (AMD EPYC)."]}}